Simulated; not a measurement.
{"formula": "CuMgInTe3", "space_group": "Cm", "property": "point defect", "of": {"defect": "Li on Mg's site"}, "method": {"name": "r²SCAN+rVV10 supercell at one k-point, searched from several starting structures in PBEsol, corrected for its size, and set against HSE06's band edges", "program": "VASP 6.6.1, with our DFT code for the band edges and the permittivity, and pydefect 0.10.1 for the correction", "known_error": "Twenty-four acceptors' levels were 0.26 eV from measured ones on average, and mostly too deep; formation energies were 0.5 eV off for Schottky and Frenkel pairs, nearly all in halides, and a like calculation of neutral oxygen vacancies was 0.8 eV off."}, "notes": ["Charges from +1 to −1 were calculated, in a supercell of 48 atoms whose images lie 10.9 Å apart. There, at one mean-value k-point, away from Γ, VASP relaxed seven defect structures with PBEsol, and then, with r²SCAN+rVV10, the best at each charge that the defect held. A relaxation stops, often at its first step in the second functional, once it is predicted to gain under 4 meV more in the first or 8 meV in the second, and that gain is counted. One that runs out of steps may have up to 50 meV left. The size correction (after Kumagai and Oba) uses a static permittivity of 10.5 to 11.0 by axis.", "The remaining notes are on the crystal's structure and ground state.", "r²SCAN+rVV10 puts Cu's and Ag's filled d levels too high, so such a compound's gap is typically 0.6 to 1.1 eV too narrow, and can close.", "With spin–orbit coupling a gap in r²SCAN+rVV10 is usually too narrow, so it needn't be nearer the real one than the gap without."], "caution": "Some of these results are doubtful; see the notes after them.", "values": {"host_band_gap_eV": 1.42, "stable_charges": [0, -1], "transition_levels": [{"charges": "0/-1", "above_valence_band_eV": 0.22, "below_conduction_band_eV": 1.2}], "formation_energy_with_fermi_level_at_valence_band_top_eV": {"+1": 1.36, "0": 0.41, "-1": 0.63}, "formation_energy_with_fermi_level_in_mid_gap_eV": -0.08, "growth_for_these_energies": {"favours_the_defect": "most", "chemical_potentials_from_elements_at_0_K_eV": {"Li": -1.72, "Mg": -1.97}, "in_equilibrium_with": ["the phases into which the crystal would decompose, in its place", "solid MgTe from the Materials Project", "solid Li₂Te from the Materials Project", "solid MgTe₂ from the Materials Project"]}, "unpaired_electrons": {"0": 1, "-1": 0}}, "structure": {"cell": {"a": 14.748, "b": 4.443, "c": 6.277, "beta": 115.18}, "sites": [["Cu", "2a", 0, 0, 0], ["Mg", "2a", 0.3384, 0, 0.3245], ["In", "2a", 0.6631, 0, 0.6373], ["Te", "2a", 0.1572, 0, 0.9131], ["Te", "2a", 0.4985, 0, 0.2042], ["Te", "2a", 0.8448, 0, 0.5957]], "relaxed_in": "r²SCAN+rVV10", "starting_structure": "a calculated one, made by putting other elements into a structure from the Materials Project or the Crystallography Open Database and relaxing it with the learned potential PET-OMat"}, "ground_state": {"method": "r²SCAN+rVV10", "program": "our DFT code", "energy_above_hull_meV_per_atom": 27, "magnetic_order": "none"}, "notes_on_the_results": {"notes": ["Aligned by the mean electrostatic potential, HSE06's valence-band top lies 0.45 eV below r²SCAN+rVV10's, and its conduction-band bottom 0.12 eV above r²SCAN+rVV10's, whose gap is 0.86 eV with the supercell's settings. These values leave out spin–orbit coupling, which narrows the ground state's gap by 0.12 eV. Unless it is said below, a deep level stays put while those edges move, so its depth changes by that edge's shift.", "At a charge of −1, it has 4 Te at 2.69 to 2.74 Å, where Mg had 4 Te at 2.77 to 2.82 Å. At a charge of 0, with one unpaired electron, it has 4 Te at 2.69 to 2.74 Å, where Mg had 4 Te at 2.77 to 2.82 Å.", "These energies put the crystal 27 meV per atom above its competing phases of other formulas, which is within the functional's error, so it is taken as level with them, which narrows the chemical potentials' range or fixes them.", "The following capture's numbers are only for information, and aren't settled, since its level may in truth be shallow. At a charge of 0 the defect can capture an electron from the conduction-band bottom, which frees 1.20 eV. The atoms then move, by 0.5 amu^½ Å in mass-weighted distance, and give 0.04 eV to phonons, so the emission peaks at 1.16 eV. Of that relaxation, 0.03 eV is the correction for the cell's size, mostly for the ions' polarisation beyond it. The motion and its forces are only those within the cell. They relax too little within the cell for the phonons' energy to be told from noise, but by a classical estimate the band is 0.11 eV wide at half its height at 300 K. The two states' parabolas cross 8.5 eV up, which is the classical barrier to capture without light. Any error in HSE06's gap passes into these energies.", "These further numbers aren't settled. At a charge of 0 the search for a trapped hole found one that is bound by 0.03 eV, but only 15% of it lies on its leading atom. The distortion that traps the hole costs 0.06 eV, so that its light would peak at 1.33 eV.", "With the Fermi level less than 0.79 eV below the conduction-band bottom its energy is below zero, so it would form until it had pushed the Fermi level back.", "At a charge of +1, where it isn't stable, the last carriers may be the band's own, which only so small a cell holds near the defect. The level (0/−1) lies inside r²SCAN's own valence band, and would leave the gap if it moved with that edge to HSE06's. The depth of the level (0/−1) is nearly all the valence-band top's move to HSE06's and the size correction, so it may in truth be shallow. Only the nearest neighbours are listed, so longer bonds may be left out."]}, "run_times": {"this_property": ["Our DFT code, r²SCAN single point, 2 runs (6 atoms): 12 s (48 k-points) and 22 s (192 k-points) on 4 vCPUs (AMD EPYC).", "Our DFT code, r²SCAN single point with band energies, 2 runs (6 atoms, 135 k-points): 18 s (bands at 22 k-points) and 35 s (bands at 164 k-points) on 4 vCPUs (AMD EPYC).", "Our DFT code, HSE06 single point with band energies (6 atoms, 72 k-points, bands at 3 k-points): 80 s on 16 vCPUs (AMD EPYC).", "Our DFT code, r²SCAN single point with band energies (6 atoms, 135 k-points, bands at 4 k-points): 12 s on 4 vCPUs (Intel Xeon 6975P-C).", "Our DFT code, r²SCAN DFPT Γ-point phonons, permittivity and Born charges with their ground state (6 atoms, 135 k-points, further k-points of its own for the field's response): 4.6 min on 4 vCPUs (Intel Xeon 6975P-C).", "pydefect, finite-size charge corrections, 15 runs: 1 to 4 s each on 4 vCPUs (AMD EPYC), summing to 41 s.", "Its runs, timed or not, include those on the perfect crystal, and any on an element, but not those behind its hull of competing phases."]}}